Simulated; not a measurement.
{"formula": "Pd25Ge9", "space_group": "P-3", "property": "Bader charges", "method": {"name": "r²SCAN, with Bader's analysis of the density", "program": "our DFT code", "known_error": "In our tests on over 100 crystals, our DFT code's and VASP's mean charges of an element differed by 0.01 e in the median, and by about 0.3 e at most, in perchlorates, where our DFT code's match a calculation with all the electrons."}, "notes": ["Sites are numbered by element in the order of the structure's list, and are given only where an element's atoms differ by 0.05 e or more.", "A Bader charge is not an oxidation state: in a salt it's usually smaller, and in an alloy it also counts how the atoms share the space.", "Our own script averages the atoms' charges, and gives any maximum of the density on a bond between two like atoms of a non-metal or metalloid to those atoms.", "Electrons between the atoms, as in an electride, count as an atom's unless the density has a maximum there."], "values": {"mean_charges_e": {"Pd": -0.18, "Ge": 0.5}, "charges_of_unlike_sites_e": {"Pd1": -0.1, "Pd2": -0.18, "Pd3": -0.22, "Pd4": -0.17, "Pd5": -0.22, "Pd6": -0.16, "Pd7": -0.16, "Ge1": 0.52, "Ge2": 0.54, "Ge3": 0.49}, "mean_basin_volumes_Å3": {"Pd": 15.7, "Ge": 12.7}}, "structure": {"cell": {"a": 7.418, "c": 10.612}, "sites": [["Pd", "1a", 0, 0, 0], ["Pd", "2c", 0, 0, 0.2511], ["Pd", "2d", "1/3", "2/3", 0.1061], ["Pd", "2d", "1/3", "2/3", 0.7445], ["Pd", "6g", 0.072, 0.3434, 0.5812], ["Pd", "6g", 0.0704, 0.6924, 0.9307], ["Pd", "6g", 0.0932, 0.4195, 0.3147], ["Ge", "1b", 0, 0, 0.5], ["Ge", "2d", "1/3", "2/3", 0.4812], ["Ge", "6g", 0.0081, 0.665, 0.1777]], "relaxed_in": "r²SCAN", "starting_structure": "a calculated one from the Materials Project"}, "ground_state": {"method": "r²SCAN", "program": "our DFT code", "energy_above_hull_meV_per_atom": 15, "magnetic_order": "none"}, "run_times": {"this_property": ["Our DFT code, r²SCAN single point with Bader charges (34 atoms, 192 k-points): 51 s on 16 vCPUs (AMD EPYC)."]}}